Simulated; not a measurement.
{"formula": "Sc3Mg13", "space_group": "Amm2", "property": "optical response and colour of a metal", "method": {"name": "r²SCAN", "program": "dft", "known_error": "In our tests on 21 metals, its reflectance near 633 nm missed the measured one by 4 percentage points in the median, but by 19 to 28 in copper, TiN and AuAl₂, and in an earlier test by 38 in VN."}, "notes": ["The spectrum is that of independent particles, without local fields or spin–orbit coupling. The free electrons' damping isn't calculated, but taken as 0.1 eV. The transitions between bands are smeared by 0.1 eV, and their lifetimes, which would smooth peaks and dips, are left out.", "A reflectance is a flat surface's at normal incidence, and the colour is that of its mirror reflection in daylight. They and ε are means over polarisations. The film is free-standing and has that mean ε, and the sunlight is AM1.5G. The sphere is far smaller than the wavelength, and a value for a range is a mean over photon energy. The dip is the lowest clear local minimum from 390 to 750 nm, and its place is only rough.", "The lowest plasmon is taken as the first energy at which ε₁ rises through zero with an ε₂ under 2, or under 5 if that zero is sharp. The strongest peak of energy loss can lie far higher. Over 8 eV ε₁ often grazes zero, so the plasmon can be many eV wide, and another zero could have counted. Its energy hasn't been tested against measurement."], "caution": "The crystal's structure or ground state is in some doubt; see the notes after the results.", "values": {"unscreened_plasma_energy_of_free_electrons_eV": 3.11, "least_unscreened_plasma_energy_over_polarisations_eV": 2.48, "polarisation_of_plasmon_and_onset": "along c", "lowest_plasmon_eV": 11.33, "interband_onset_eV": null, "reflectance_percent": {"450 nm": 62, "550 nm": 68, "633 nm": 70, "650 nm": 71}, "permittivity_at_633_nm": {"ε1": -14, "ε2": 17}, "dip_in_reflectance": {"wavelength_nm": 400, "reflectance_percent": 60}, "interband_ε2": {"0.5 eV": 129, "0.75 eV": 79, "1 eV": 49, "1.25 eV": 35, "1.5 eV": 25, "2 eV": 16, "3 eV": 9.6, "5 eV": 2.4}, "plasmonic_quality_−ε1/ε2_at_633_nm": 0.84, "colour_CIELAB": {"L*": 86, "a*": 0, "b*": 4, "C*": 4}, "sunlight_absorbed_by_an_opaque_piece_percent": 28, "daylight_through_a_10_nm_film_percent": 27, "width_of_hyperbolic_range_eV": 0.0, "absorption_of_a_small_sphere_in_water_um2_per_um3": {"400 to 700 nm": 18, "700 to 1350 nm": 3.6}, "mean_interband_ε2_from_800_to_2500_nm": 57}, "structure": {"cell": {"a": 10.025, "b": 6.983, "c": 10.452}, "sites": [["Sc", "2a", 0, 0, 0], ["Sc", "4c", 0.241, 0, 0.2607], ["Mg", "2a", 0, 0, 0.4678], ["Mg", "2b", 0.5, 0, -0.0028], ["Mg", "2b", 0.5, 0, 0.4631], ["Mg", "4c", 0.2512, 0, 0.7913], ["Mg", "4d", 0, 0.226, 0.7335], ["Mg", "4e", 0.5, 0.2351, 0.7321], ["Mg", "8f", 0.2511, 0.2703, 0.0254]], "relaxed_in": "r²SCAN", "starting_structure": "a calculated one from the Alexandria database"}, "ground_state": {"method": "r²SCAN", "program": "dft", "energy_above_hull_meV_per_atom": 10, "magnetic_order": "none"}, "notes_on_the_results": {"notes": ["The free electrons' plasma energy is 3.11 eV (2.5 along a, 3.3 along b and 3.5 along c). The plasmon is given for light polarised along c, where the crystal conducts best. With the transitions between bands, the lowest plasmon lies at 11.33 eV, where that polarisation's ε₁ rises through zero and ε₂, with the free electrons' part, is 0.11.", "For light polarised along c, the ε₂ of the transitions between bands is already over 1 at 0.3 eV, the lowest energy that is looked at, so no onset is given. A clear window, in which it stays under 1 just above the plasmon, is looked for only where the plasmon lies under 5 eV.", "At 633 nm, depending on the polarisation, it reflects 73% along a, 68% along b and 70% along c, a contrast of 5 points.", "The absorption of a small sphere of it in water has no strong, clear peak between 0.5 and 5 eV, but rises to 162 μm² per μm³ by 5 eV. The sphere's plasmon needs ε₁ near −3.5 and a small ε₂.", "The remaining notes are on the crystal's structure and ground state.", "The crystal's relaxation moved far from the starting structure."]}, "run_times": {"this_property": ["r²SCAN single point with independent-particle optics (16 atoms, 180 k-points, 203 bands, k·p interpolation between the k-points): 61 s on 16 vCPUs (AMD EPYC)."]}}